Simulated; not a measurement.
{"material": "amorphous Y₆₈Hf₃₂ oxide", "family": "amorphous high-κ oxides", "design": {"base": "Y", "second": "Hf", "second_percent": 32, "third": null, "third_percent": 0, "fourth": null, "fourth_percent": 0, "nitrogen": 0}, "nominal_atomic_percent": {"Hf": 12.03, "O": 62.41, "Y": 25.56}, "method": "The learned potential PET-MAD-S 1.6 cooled 6 melts of about 100 atoms (starting temperature 4300 to 4500 K) at 94 to 300 K/ps, with its pressure corrected to DFT's, to 45% of their starting temperature, and then to 300 K in a few ps. r²SCAN+rVV10 then relaxed each glass's atoms and volume at 0 K. Springs kept the hot anions from pairing. So fast a quench leaves more disorder than a real glass has, and the composition may really crystallise or unmix. VASP then calculated the cells in r²SCAN+rVV10 at one k-point, without spin. A cell counts as relaxed if no force is over 0.15 eV/Å. A learned potential proposes how the ions follow a strain or a field, and directions in which it slides are pinned. That can leave one cell's modulus a fifth too high. The moduli are Voigt's averages, an upper bound. Neighbours are counted within 1.32 times the cation's usual distance to its three nearest anions, and their means are over the cations. The mean bond length averages each kind of bond's median. The formation energy is from the elements' crystals and molecules, whose runs had their own cutoff and k-meshes, with no correction. The electrons' responses are plain r²SCAN's. The spectrum is of independent electrons on a finer mesh, with the empty bands raised by HSE06's shift. Tauc's line is fitted where α is 30,000 to 200,000 per cm, and no gap is given where it ends well below the cells' lowest transitions. The index is at 633 nm, from ε∞ in a finite field, with that spectrum's dispersion.", "check_against_measurements": {"summary": "Against measurements on dense films and bulk glasses of oxides and oxynitrides, this method's mean error, and its root-mean-square error in a change, were: density 1% low and 5% (45 cases); Young's modulus 18% low and 21% (29 cases); index 1% high and 3% (34 cases); dielectric constant κ 3% low and 37% (76 cases); Tauc gap 13% low and 23% (31 cases, and 1 with no value). Over amorphous materials of all sorts, they were 1% high and 2% for 50 bond lengths, and 1% high and 13% for 53 coordination numbers. No formation energy or thermal conductivity was compared.", "properties": {"density": {"bar": "met", "least_change_taken_as_resolved": "12%"}, "Young's modulus": {"bar": "missed, with an error in a change of 21% (23% among films), against a bar of 11% and 64% for predicting no change", "least_change_taken_as_resolved": "26%"}, "refractive index": {"bar": "missed, with an error in a change of 4.1% among films, against a bar of 3.5% and 19% for predicting no change", "least_change_taken_as_resolved": "7%"}, "dielectric constant κ": {"bar": "missed, with an error in a change of 37% (45% among films), against a bar of 15% and 90% for predicting no change", "least_change_taken_as_resolved": "57%"}, "Tauc gap": {"bar": "missed, with an error in a change of 23%, against a bar of 9% and 39% for predicting no change", "least_change_taken_as_resolved": "26%"}, "mean bond length": {"bar": "missed, with an error in a change of 2.7% among films, against a bar of 2% and 22% for predicting no change", "least_change_taken_as_resolved": "4%"}, "mean coordination number": {"bar": "missed, with an error in a change of 13% (15% among films), against a bar of 10% and 69% for predicting no change", "least_change_taken_as_resolved": "17%"}}}, "density_g_per_cm3": {"mean": 6.565, "standard_error": 0.046, "cells": 6}, "youngs_modulus_gpa": {"mean": 121.006, "standard_error": 4.745, "cells": 6}, "refractive_index": {"mean": 2.022, "standard_error": 0.006, "cells": 4}, "static_dielectric_constant": {"mean": 19.78, "standard_error": 1.105, "cells": 4}, "tauc_gap_ev": {"mean": 5.308, "standard_error": 0.063, "cells": 4}, "mean_coordination": {"mean": 6.31, "standard_error": 0.029, "cells": 6}, "mean_bond_length_angstrom": {"mean": 2.237, "standard_error": 0.004, "cells": 6}, "formation_energy_ev_per_atom": {"mean": -3.812, "standard_error": 0.007, "cells": 6}, "reuss_lower_bound_on_youngs_modulus_gpa": 105.243, "neighbours": {"Hf": {"O": {"number": 6.028, "median_distance_angstrom": 2.093}}, "O": {"Hf": {"number": 1.157, "median_distance_angstrom": 2.093}, "Y": {"number": 2.645, "median_distance_angstrom": 2.3}}, "Y": {"O": {"number": 6.442, "median_distance_angstrom": 2.3}}}, "spectrum": {"note": "Near and below the gap it includes the defect states that so fast a quench leaves.", "photon_energy_ev": [4.3, 4.8, 5.3, 5.8, 6.3, 6.8, 7.3, 7.8, 8.3], "epsilon_2": [0.0, 0.002, 0.049, 0.274, 0.894, 2.005, 3.263, 4.263, 4.978]}, "notes_on_the_results": {"remarks": ["1 of the 6 melts showed Bragg peaks at first, and ended amorphous only when cooled again, faster.", "HSE06's highest filled and lowest empty levels at Γ, which may be a defect's, lie 5.07, 4.70, 5.17, 4.89 eV apart in the cells. It puts the six levels on each side of the gap 1.07 eV further apart, on average, than r²SCAN does.", "Tauc's line is fitted to the cells' mean r²SCAN spectrum of independent electrons, raised by that much, where α is 30,000 to 200,000 cm⁻¹. α first reaches 10,000 cm⁻¹ at 5.50 eV and 100,000 cm⁻¹ at 6.25 eV.", "The cells' own indices are 2.014, 2.017, 2.016, 2.039, and those cells' mean density is 6.586 g/cm³."]}, "run_times": ["melt and quench on the learned potential PET-MAD-S 1.6 (with VASP's single points, to correct its pressure), 6 runs (96 to 101 atoms): 7,903 to 11,264 s each on 4 vCPUs (AMD EPYC).", "r²SCAN+rVV10 relaxation in VASP, 6 runs (96 to 101 atoms): 397 to 962 s each on 16 vCPUs (AMD EPYC).", "r²SCAN response to a field in VASP, 4 runs (96 to 101 atoms): 1,658 to 2,111 s each on 16 vCPUs (AMD EPYC).", "r²SCAN+rVV10 force constants in VASP, 4 runs (96 to 101 atoms): 628 to 853 s each on 16 vCPUs (AMD EPYC, Intel Xeon).", "r²SCAN+rVV10 elastic constants in VASP, 6 runs (96 to 101 atoms): 725 to 2,015 s each on 16 vCPUs (AMD EPYC, Intel Xeon).", "HSE06 levels in VASP, 4 runs (96 to 101 atoms): 309 to 547 s each on 16 vCPUs (AMD EPYC).", "r²SCAN optical spectrum in VASP, 4 runs (96 to 101 atoms): 574 to 829 s each on 16 vCPUs (AMD EPYC, Intel Xeon)."]}